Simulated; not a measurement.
{"formula": "BiFe2SnO6", "space_group": "P1", "property": "electric field gradients and quadrupole couplings", "method": {"name": "r²SCAN+U (U = 2.5 eV on Fe)", "program": "dft", "known_error": "In our tests on 74 crystals, none a known magnet or with a U, 83 quadrupole couplings lay typically 10% from the measured ones, but small ones can be far off, and in four salts with nearly degenerate d orbitals Fe's Mössbauer splittings were mostly 1.6 to 3 times too large."}, "notes": ["The gradients are for atoms at rest. Vzz is the tensor's principal value of largest size. A coupling is the size of eQVzz/h, for the isotope's tabulated quadrupole moment Q (Stone, IAEA, INDC(NDS)-0833, 2021, and for Bi arXiv:2503.19488). A site's number counts its element's sites in the structure's order. The gradients are calculated with harder PAW data than usual, which can change the gradients at elements other than Bi by about a tenth.", "Spin–orbit coupling is left out, which can move the gradients at and beside Bi and Sn. In our tests it moved some heavy elements' by next to nothing, and Bi's in Bi₂Se₃ by over half.", "The gradients are those of the magnetic state, whose order, uneven filling of the orbitals or slight distortion can give a site a gradient or an asymmetry that the structure's symmetry forbids. Where it makes a site's atoms differ, the largest is given. An NQR line leaves out the hyperfine field of that order, which would split it.", "The remaining notes are on the crystal's structure and ground state.", "In our tests on oxides, the gap in r²SCAN with a U missed measured ones by 0.5 eV on average, and was about as often too wide as too narrow.", "r²SCAN+U can choose the wrong magnetic order, or give one to a crystal that really has none."], "caution": "Some of these results are doubtful; see the notes after them.", "structure": {"cell": {"a": 5.4, "b": 5.399, "c": 5.748, "alpha": 91.05, "beta": 117.03, "gamma": 119.78}, "sites": [["Bi", "1a", 0, 0, 0], ["Fe", "1a", 0.5465, 0.2703, 0.8335], ["Fe", "1a", 0.564, 0.7837, 0.3548], ["Sn", "1a", 0.9659, 0.4855, 0.4596], ["O", "1a", 0.0511, 0.1856, 0.6374], ["O", "1a", 0.0881, 0.4507, 0.1671], ["O", "1a", 0.4418, 0.8814, 0.6422], ["O", "1a", 0.5147, 0.0705, 0.1699], ["O", "1a", 0.7046, 0.6319, 0.158], ["O", "1a", 0.7516, 0.5787, 0.6364]], "relaxed_in": "r²SCAN+U (U = 2.5 eV on Fe)", "starting_structure": "a calculated one from the Alexandria database"}, "values": {"sites": {"Bi": {"Vzz_1e21_V_per_m2": 7.48, "asymmetry": 0.81, "Vzz_axis": "at 56° to its shortest bond (to O)", "isotope": "209Bi", "quadrupole_coupling_size_MHz": 76.3, "highest_NQR_line_MHz": 12.0}, "Fe1": {"Vzz_1e21_V_per_m2": 17.8, "asymmetry": 0.07}, "Fe2": {"Vzz_1e21_V_per_m2": 3.12, "asymmetry": 0.32}, "Sn": {"Vzz_1e21_V_per_m2": 3.45, "asymmetry": 0.15}, "O1": {"Vzz_1e21_V_per_m2": 5.67, "asymmetry": 0.53, "isotope": "17O", "quadrupole_coupling_size_MHz": 3.51, "highest_NQR_line_MHz": 1.0}, "O2": {"Vzz_1e21_V_per_m2": -2.94, "asymmetry": 0.43, "isotope": "17O", "quadrupole_coupling_size_MHz": 1.82, "highest_NQR_line_MHz": 0.529}, "O3": {"Vzz_1e21_V_per_m2": 5.44, "asymmetry": 0.72, "isotope": "17O", "quadrupole_coupling_size_MHz": 3.37, "highest_NQR_line_MHz": 0.933}, "O4": {"Vzz_1e21_V_per_m2": -3.05, "asymmetry": 0.44, "isotope": "17O", "quadrupole_coupling_size_MHz": 1.89, "highest_NQR_line_MHz": 0.548}, "O5": {"Vzz_1e21_V_per_m2": -2.67, "asymmetry": 0.33, "isotope": "17O", "quadrupole_coupling_size_MHz": 1.65, "highest_NQR_line_MHz": 0.486}, "O6": {"Vzz_1e21_V_per_m2": 5.45, "asymmetry": 0.52, "isotope": "17O", "quadrupole_coupling_size_MHz": 3.37, "highest_NQR_line_MHz": 0.966}}}, "ground_state": {"method": "r²SCAN+U", "program": "dft", "energy_above_hull_meV_per_atom": 85, "magnetic_order": "ferrimagnetic"}, "notes_on_the_results": {"notes": ["By Löwdin's projections, Bi's p orbital along the axis of Vzz holds 0.53 electrons, and the two across it 0.54 each on average. These counts move charge from anions to cations, so they compare only between sites with like neighbours, and to about 0.03 electron. In our tests an imbalance of under 0.2 electron followed the gradient poorly.", "Where the asymmetry is near 1, Vzz's sign and axis say little.", "The remaining notes are on the crystal's structure and ground state.", "The electrons with a U may settle in several states, and this is the lowest that a search found in this cell."]}, "run_times": {"this_property": ["r²SCAN+U single point with electric field gradients (10 atoms, 7×7×7 k-mesh, spin-polarised, 800 eV cutoff): 91 s on 16 vCPUs (AMD EPYC).", "r²SCAN+U single point (10 atoms, 7×7×7 k-mesh, spin-polarised): 60 s on 16 vCPUs (AMD EPYC).", "Together these used 40 vCPU-minutes."]}}